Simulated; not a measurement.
{"formula": "Cu6Sn5", "space_group": "C2/c", "property": "barrier to an atom's migration", "of": {"atom": "Cu", "mechanism": "interstitial", "path": "the easiest"}, "method": {"name": "r²SCAN in a supercell, on paths from nudged elastic bands in the learned potential PET-MAD", "program": "The DFT code, with UPET 0.3.1 and ASE 3.30 for the paths"}, "notes": ["The barrier is the least energy, above the lowest form of one isolated interstitial, at which the hops that were found join into an endless path. The energy to make the interstitial, its binding to other defects, and zero-point motion are left out.", "The supercell has 66 atoms and repeats every 9.8 Å, with the crystal's lattice held. The interstitial is neutral, since the crystal is a metal.", "The potential's own values, the hops' lengths, the neighbours at the saddle and the size corrections come from structures that the learned potential PET-MAD relaxed and DFT didn't. The potential was trained on r²SCAN.", "Each energy has its own size correction, for the strain between the defect and its periodic copies, which the potential finds in a cell of 264 atoms.", "The atoms may move in turn, so at the saddle the one that moves farthest needn't be in the bottleneck.", "The limiting hop is that of DFT's path, and needn't be the one that sets the potential's own barrier.", "Fixed settings of the search for hops, unless a run says otherwise: BFGS relaxes the defect's forms to 0.015 eV/Å or for 150 steps, whichever comes first. A band starts with 5 to 9 images between its ends, and has springs of 1 eV/Å² and the improved tangent. FIRE moves it to 0.3 eV/Å or for 25 steps, and then, with its top image climbing and looser limits for the others, to 0.04 eV/Å or for 80 steps. A band that passes a resting place is split there. A top image that hasn't settled is then moved on its own, by BFGS. A hop is given up if its ends relax to other places, if over 0.12 eV/Å is left on its top image, or if an atom jumps over 2.2 Å between images. In a larger cell BFGS relaxes each form and saddle to 0.01 eV/Å or for 110 steps, with a saddle kept from moving along its band. Any band still running 120 minutes into the search is stopped, and so is any relaxation at 180 minutes.", "Fixed settings of DFT's correction of a hop: it takes up to 10 quasi-Newton steps, which start from the potential's force constants and move no atom over 0.2 Å. They end once the next is predicted to change the energy by under 0.02 eV, or 0.06 after the last that is allowed, and that change is added. A saddle whose first forces reach 0.15 eV/Å (rms) is also tested by a step off it, if any step is left.", "The values leave out spin–orbit coupling.", "The remaining notes are on the crystal's structure and ground state.", "r²SCAN puts grey tin, the reference for Sn, about 0.1 eV per atom too far below white tin, the metal (against the real difference in Mehl et al., arXiv:2010.07168). So a metal's formation energy can be about 0.1 eV too high for each Sn atom, as our fit to measured intermetallics also finds, with a wide scatter. That changes its energy above the hull only where elemental Sn is a competing phase."], "caution": "Some of these results are doubtful; see the notes after them.", "structure": {"cell": {"a": 10.985, "b": 7.275, "c": 9.833, "beta": 98.59}, "sites": [["Cu", "4a", 0, 0, 0], ["Cu", "4e", 0, 0.1616, 0.25], ["Cu", "8f", 0.1014, 0.475, 0.2034], ["Cu", "8f", 0.1937, 0.0045, 0.8915], ["Sn", "4e", 0, 0.8012, 0.25], ["Sn", "8f", 0.1081, 0.3373, 0.4707], ["Sn", "8f", 0.2136, 0.1557, 0.143]], "relaxed_in": "r²SCAN", "starting_structure": "a measured one from the Crystallography Open Database"}, "values": {"barrier_eV": 1.2, "path_crosses_the_crystal": "in the (1 0 −1) plane", "hops_calculated_in_DFT": [{"between": "form A and form B", "atoms_move_by_Å": [2.77, 2.72], "saddle_above_the_lowest_form_eV": 1.17}, {"between": "form A and form A", "atoms_move_by_Å": [2.72, 2.72], "saddle_above_the_lowest_form_eV": 1.17}, {"between": "form A and form B", "atoms_move_by_Å": [2.67, 2.63], "saddle_above_the_lowest_form_eV": 1.2}, {"between": "form B and form B", "atoms_move_by_Å": [2.77, 2.77], "saddle_above_the_lowest_form_eV": 1.2}, {"between": "form A and form B", "atoms_move_by_Å": [2.77, 2.72], "saddle_above_the_lowest_form_eV": 1.27}, {"between": "form A and form A", "atoms_move_by_Å": [2.78, 2.67], "saddle_above_the_lowest_form_eV": 1.3}, {"between": "form A and form B", "atoms_move_by_Å": [2.81, 2.63], "saddle_above_the_lowest_form_eV": 1.46}, {"between": "form B and form B", "atoms_move_by_Å": [2.74, 2.68], "saddle_above_the_lowest_form_eV": 1.46}], "energy_above_the_lowest_form_eV": {"form A": 0.0, "form B": 0.05}, "neighbours_of_the_atom_that_moves_farthest": {"at_the_limiting_saddle": "3 Cu at 2.48 to 2.87 Å and 3 Sn at 2.50 Å", "nearest_other_atom_there": "Sn at 3.13 Å", "nearest_Cu_there_had_they_not_moved": "2.49 to 2.93 Å"}, "size_correction_in_the_barrier_eV": -0.04, "by_the_learned_potential_alone": {"barrier_eV": 1.18, "energies_along_the_limiting_hop_without_size_correction_eV": [0.0, 0.51, 1.08, 0.96, 0.75, 0.63, 0.77, 1.03, 1.2, 0.59, 0.04], "limiting_hop_bows_by_Å": 0.2}}, "ground_state": {"method": "r²SCAN", "program": "dft", "energy_above_hull_meV_per_atom": 19, "magnetic_order": "none"}, "notes_on_the_results": {"notes": ["As the potential relaxes it, without DFT, the interstitial can rest in several forms. Form A is at (0.41, 0.16, 0.05), with 5 Sn at 2.57 to 2.64 Å and 6 Cu at 2.65 to 2.83 Å. Form B, which is 0.03 eV higher, is at (0.20, 0.17, 0.65), with 5 Sn at 2.55 to 2.72 Å and 6 Cu at 2.62 to 2.82 Å.", "For the lowest interstitial, the limiting saddle, the other form and 6 of the other saddles, DFT's energy is that of a structure which the potential relaxed and DFT didn't, since DFT's forces on it were already small.", "In the potential, and before any correction for the cell's size, the limiting hop has a resting place on the way, 0.57 eV below the saddle.", "On the potential's interstitial and saddle, r²SCAN found forces of 0.04 eV/Å (rms), so small that the energy to be gained by relaxing was only estimated.", "Joining hops into one network in all three directions takes 1.45 eV, by a calculation that rests partly on structures which only the potential relaxed.", "In the supercell the potential has 1.22 eV for the saddle that limits its own easiest path, and on the same structures, with no atom moved, a second potential, PET-OMat, has 1.18 eV.", "The search follows a limited number of forms and hops, and can miss a lower path. Of 48 candidate hops, 40 were followed to a saddle, and 10 of those proved to be several hops in a row."]}, "run_times": {"this_property": ["The learned potential PET-MAD, relaxations and nudged elastic bands for an interstitial's hops (67 atoms, at least 40 paths, minima and saddles relaxed again with 265 atoms): 99 min on 16 vCPUs (AMD EPYC).", "The learned potential PET-MAD, finite-difference Hessian to precondition DFT's steps, 10 runs (67 atoms): 44 to 62 s each on 4 vCPUs, summing to 8.6 min.", "r²SCAN single point, 11 runs (67 atoms, 48 k-points): 81 s to 3.7 min each on 16 vCPUs (AMD EPYC), summing to 28 min.", "Together these used 34 vCPU-hours."]}}